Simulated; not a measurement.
{"formula": "Te2O5", "space_group": "P2_1", "property": "phonon spectrum", "method": {"name": "harmonic phonons by finite displacements in r²SCAN", "program": "The DFT code for the forces and phonopy 4.13 for the dynamical matrices, with our own scripts for the force constants, their interpolation and the sums", "known_error": "In our tests of r²SCAN on insulators without moments, the highest optical frequency at Γ, without any longitudinal shift, was typically 1.3% from the measured one (91 crystals) and the entropy at 298 K 1.2% (62), with nine in ten within about 6 and 4%, but one soft polar mode was 30% too low. Those tests had phonopy's usual interpolation, and not this one, which hasn't been tested against measurement. It's least sure for the softest sound waves, which it can make too stiff or too soft, and so for the displacements, above all in layers, chains or molecules."}, "notes": ["The force constants are from frozen waves at 10 distinct wavevectors, on a superlattice that is at least 14 Å across.", "The LO–TO splitting is from Born charges and ε∞ found by perturbation theory with r²SCAN.", "The optical frequencies at Γ are without the shift of the longitudinal modes.", "The sums over the modes are given whether or not the crystal survives to each temperature, and leave out anharmonicity and thermal expansion.", "An instability between the calculated wavevectors could be missed, as could a weak one to a uniform strain.", "The Debye temperature is that of a Debye spectrum with the same mean frequency, and can lie far from the usual one, which rests on the sound waves.", "Wavevectors q are in the reciprocal axes of the conventional cell.", "The values leave out spin–orbit coupling.", "The remaining notes are on the crystal's structure and ground state.", "The gap in r²SCAN is typically 20 to 30% too narrow, by our tests."], "values": {"has_imaginary_modes": false, "highest_frequency_cm-1": 827, "optical_frequencies_at_gamma_cm-1": [60, 92, 108, 136, 166, 179, 186, 186, 201, 217, 223, 255, 261, 266, 277, 292, 308, 317, 347, 372, 390, 397, 408, 433, 446, 457, 508, 528, 543, 619, 640, 654, 660, 673, 681, 727, 779, 805, 817], "highest_longitudinal_frequency_at_gamma_cm-1": 827, "frequencies_at_zone_boundary_cm-1": {"q = (0, 0, 1/2)": [31, 38, 52, 65, 88, 101, 136, 153, 175, 175, 196, 220, 225, 238, 256, 265, 272, 281, 289, 312, 316, 350, 372, 392, 406, 432, 439, 447, 458, 532, 534, 539, 619, 634, 660, 672, 680, 727, 765, 801, 801, 821], "q = (1/2, 0, 1/2)": [43, 51, 97, 117, 144, 145, 150, 162, 170, 190, 205, 215, 226, 244, 246, 248, 249, 278, 285, 324, 352, 354, 374, 379, 414, 427, 430, 448, 466, 482, 535, 550, 630, 643, 660, 663, 696, 700, 766, 793, 806, 824], "q = (1/2, 0, 0)": [46, 54, 85, 117, 137, 144, 171, 173, 184, 184, 188, 212, 225, 233, 247, 249, 254, 261, 294, 317, 352, 353, 379, 402, 403, 414, 427, 447, 470, 474, 545, 550, 648, 650, 652, 665, 698, 701, 732, 789, 820, 824], "q = (0, 1/2, 1/2)": [66, 66, 105, 105, 147, 147, 161, 161, 170, 170, 203, 203, 219, 219, 252, 252, 267, 267, 290, 290, 361, 361, 380, 380, 401, 401, 440, 440, 465, 465, 534, 534, 635, 635, 651, 651, 685, 685, 793, 793, 816, 816], "q = (1/2, 1/2, 1/2)": [77, 77, 100, 100, 133, 133, 167, 167, 180, 180, 207, 207, 225, 225, 244, 244, 274, 274, 301, 301, 337, 337, 381, 381, 410, 410, 453, 453, 463, 463, 539, 539, 631, 631, 673, 673, 700, 700, 786, 786, 802, 802], "q = (1/2, 1/2, 0)": [77, 77, 91, 91, 137, 137, 162, 162, 189, 189, 203, 203, 224, 224, 245, 245, 277, 277, 302, 302, 339, 339, 385, 385, 404, 404, 450, 450, 466, 466, 539, 539, 631, 631, 672, 672, 699, 699, 788, 788, 801, 801], "q = (0, 1/2, 0)": [78, 78, 102, 102, 144, 144, 162, 162, 171, 171, 193, 193, 228, 228, 257, 257, 269, 269, 294, 294, 364, 364, 380, 380, 400, 400, 441, 441, 460, 460, 534, 534, 638, 638, 650, 650, 684, 684, 797, 797, 813, 813]}, "dispersion_cm-1": {"(ζ, 0, 0)": {"ζ = 0": [0, 0, 0, 60, 92, 109, 136, 167, 179, 186, 186, 201, 218, 223, 261, 261, 266, 292, 296, 308, 325, 372, 384, 390, 407, 408, 433, 457, 458, 514, 528, 552, 619, 643, 654, 660, 681, 727, 760, 779, 813, 825], "ζ = 1/4*": [30, 45, 70, 88, 122, 137, 142, 165, 180, 186, 187, 201, 222, 226, 250, 258, 265, 281, 300, 316, 324, 374, 382, 390, 406, 411, 430, 452, 459, 495, 540, 551, 636, 646, 656, 659, 685, 718, 742, 787, 819, 824], "ζ = 1/2": [46, 54, 85, 117, 137, 144, 171, 173, 184, 184, 188, 212, 225, 233, 247, 249, 254, 261, 294, 317, 352, 353, 379, 402, 403, 414, 427, 447, 470, 474, 545, 550, 648, 650, 652, 665, 698, 701, 732, 789, 820, 824]}, "(0, ζ, 0)": {"ζ = 0": [0, 0, 0, 63, 92, 108, 140, 166, 179, 186, 186, 202, 217, 234, 255, 261, 277, 289, 303, 317, 347, 361, 372, 390, 397, 408, 436, 446, 457, 508, 530, 543, 619, 640, 660, 673, 676, 707, 779, 805, 811, 817], "ζ = 1/4*": [39, 68, 74, 97, 121, 121, 141, 162, 163, 184, 188, 215, 217, 239, 243, 265, 274, 281, 298, 306, 356, 359, 377, 385, 394, 409, 436, 445, 453, 488, 529, 542, 631, 638, 659, 666, 670, 695, 791, 802, 810, 815], "ζ = 1/2": [78, 78, 102, 102, 144, 144, 162, 162, 171, 171, 193, 193, 228, 228, 257, 257, 269, 269, 294, 294, 364, 364, 380, 380, 400, 400, 441, 441, 460, 460, 534, 534, 638, 638, 650, 650, 684, 684, 797, 797, 813, 813]}, "(0, 0, ζ)": {"ζ = 0": [0, 0, 0, 60, 92, 113, 136, 179, 179, 186, 200, 201, 223, 230, 259, 264, 266, 281, 292, 308, 318, 349, 372, 390, 408, 433, 436, 446, 457, 528, 533, 546, 619, 641, 654, 673, 681, 727, 777, 779, 805, 826], "ζ = 1/4*": [19, 25, 38, 66, 86, 106, 139, 166, 175, 182, 193, 215, 228, 230, 259, 264, 268, 280, 291, 309, 318, 349, 372, 391, 407, 433, 437, 447, 457, 530, 533, 543, 619, 637, 658, 673, 681, 727, 768, 791, 804, 824], "ζ = 1/2": [31, 38, 52, 65, 88, 101, 136, 153, 175, 175, 196, 220, 225, 238, 256, 265, 272, 281, 289, 312, 316, 350, 372, 392, 406, 432, 439, 447, 458, 532, 534, 539, 619, 634, 660, 672, 680, 727, 765, 801, 801, 821]}}, "density_of_states": {"bin_width_cm-1": 50, "percent_of_modes": [1, 7, 6, 12, 9, 10, 5, 7, 8, 5, 5, 0, 5, 7, 2, 5, 5]}, "mean_frequency_cm-1": 384, "mean_frequency_by_element_cm-1": {"Te": 218, "O": 450}, "debye_temperature_of_the_mean_frequency_K": 736, "widest_gap_cm-1": 65, "branch_groups": [{"branches": 32, "range_cm-1": [0, 554], "kinetic_energy_percent": {"O": 64, "Te": 36}}, {"branches": 10, "range_cm-1": [619, 827], "kinetic_energy_percent": {"O": 95}}], "zero_point_energy_meV_per_atom": 71.3, "vibrational_free_energy_meV_per_atom": {"50 K": 71, "100 K": 70, "200 K": 61, "298 K": 45, "600 K": -39, "1000 K": -205}, "vibrational_entropy_J_per_K_mol_atoms": {"50 K": 1.4, "100 K": 4.8, "200 K": 12.3, "298 K": 18.9, "600 K": 33.5, "1000 K": 45.5}, "isochoric_heat_capacity_J_per_K_mol_atoms": {"50 K": 2.8, "100 K": 7.4, "200 K": 14.4, "298 K": 18.4, "600 K": 22.8, "1000 K": 24.1}, "isochoric_specific_heat_at_298_K_J_per_g_K": 0.385, "mean_on_site_force_constant_N_per_m": {"Te": 544, "O": 234}, "rms_displacement_along_one_axis_at_298_K_Å": {"Te": 0.071, "O": 0.093}, "rms_displacement_along_one_axis_at_0_K_Å": {"Te": 0.031, "O": 0.057}, "rms_displacement_by_axis_at_298_K_Å": {"Te": {"a": 0.068, "b": 0.072, "c": 0.073}, "O": {"a": 0.088, "b": 0.097, "c": 0.092}}}, "measured": ["Measured: standard entropy 132.7 J/(mol K) (298 K).", "Measured: standard entropy 132.7 J/(mol K), or 18.957 J/(K·mol of atoms) (298 K)."], "structure": {"cell": {"a": 5.411, "b": 4.73, "c": 8.029, "beta": 103.83}, "sites": [["Te", "2a", 0.1378, 0, 0.3785], ["Te", "2a", 0.2562, 0.3866, 0.0106], ["O", "2a", 0.0336, 0.6477, 0.0966], ["O", "2a", 0.1223, 0.3467, 0.4885], ["O", "2a", 0.1676, 0.5798, 0.7932], ["O", "2a", 0.333, 0.2078, 0.2238], ["O", "2a", 0.4692, 0.1464, 0.9085]], "relaxed_in": "r²SCAN", "starting_structure": "a measured one from the Crystallography Open Database"}, "ground_state": {"method": "r²SCAN", "program": "dft", "energy_above_hull_meV_per_atom": 0, "magnetic_order": "none"}, "notes_on_the_results": {"notes": ["For the interpolation, each force constant, apart from the dipoles' part, which is summed by Ewald's method, is shared among its pair's periodic images, with weights that fall as the seventh power of their distance, and the shares are then adjusted to meet Born and Huang's conditions of rotational invariance and zero stress. That leaves the modes at the superlattice's own wavevectors as they were calculated.", "The zone's boundary is listed only where a wave doubles the cell. The softest mode there has 78% of its kinetic energy on Te and 22% on O. O moves furthest.", "The dispersion's lines are in the reciprocal axes of the conventional cell, and run from Γ up to the wave that doubles the primitive cell. A point with * is interpolated, which is least sure for the lowest branches, and can make a real mode imaginary, or an imaginary one real. At ζ = 0 the longitudinal modes have their shift for that direction."]}, "run_times": {"this_property": ["r²SCAN single point (14 atoms, 128 k-points): 19 s on 4 vCPUs (AMD EPYC).", "r²SCAN single point, 273 runs: from 5 s (14 atoms, 128 k-points) to 72 s (56 atoms, 32 k-points) on 16 vCPUs (AMD EPYC), summing to 1.7 h.", "r²SCAN DFPT permittivity and Born charges with their ground state (14 atoms, 80 k-points, further k-points of its own for the field's response): 22 s on 16 vCPUs (Intel Xeon).", "phonopy, phonon spectrum and thermal properties from given force constants (14 atoms): 4 s on 4 vCPUs (AMD EPYC).", "phonopy, phonon spectrum and thermal properties from given force constants (14 atoms): 29 s on 1 vCPU (Intel Xeon).", "phonopy, phonon density of states from given force constants (14 atoms): 9 s on 1 vCPU (Intel Xeon).", "phonopy, phonon dispersion from given force constants (14 atoms): 1 s on 1 vCPU (Intel Xeon).", "Together these used 28 vCPU-hours."]}}